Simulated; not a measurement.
{"formula": "AgPd2F5", "space_group": "C2/m", "property": "lattice thermal conductivity", "of": {"temperature_K": 300}, "method": {"name": "harmonic phonons by finite displacements in r²SCAN", "program": "Our DFT code for the forces and phonopy 4.13 for the interpolation, with our own scripts for the force constants and sums", "known_error": "In our tests of r²SCAN, 11 of 136 crystals with a measured structure had an imaginary mode, and in 7 crystals whose lowest mode was at 20i to 73i cm⁻¹, VASP's lay within 9 cm⁻¹ of it."}, "notes": ["Wavevectors q are in the reciprocal axes of the conventional cell.", "The remaining notes are on the crystal's structure and ground state.", "r²SCAN can choose the wrong magnetic order, or give one to a crystal that really has none."], "caution": "The crystal's structure or ground state is in some doubt; see the notes after the results.", "values": {"conductivity_W_per_m_K": null}, "structure": {"cell": {"a": 11.661, "b": 7.066, "c": 6.093, "beta": 114.2}, "sites": [["Ag", "4i", 0.4157, 0, 0.6427], ["Pd", "2a", 0, 0, 0], ["Pd", "2c", 0, 0, 0.5], ["Pd", "4e", 0.25, 0.25, 0], ["F", "4i", 0.3636, 0, 0.0794], ["F", "8j", 0.1232, 0.197, 0.174], ["F", "8j", 0.1259, 0.2049, 0.6239]], "relaxed_in": "r²SCAN", "starting_structure": "a calculated one, made by putting other elements into a structure from the Materials Project or the Crystallography Open Database and relaxing it with the learned potential PET-OMat"}, "ground_state": {"method": "r²SCAN", "program": "our DFT code", "energy_above_hull_meV_per_atom": 56, "magnetic_order": "antiferromagnetic"}, "notes_on_the_results": {"notes": ["No conductivity was calculated, since the Boltzmann equation needs every phonon to be real.", "There are imaginary modes at 3 of the 6 wavevectors that were calculated. The lowest calculated mode is 51i cm⁻¹ at q = (1/2, 1/2, 0). It has 70% of its kinetic energy on F and 25% on Ag. F moves furthest. So the crystal would distort at 0 K, unless zero-point motion prevents it. Heat can make such a structure stable, which harmonic phonons can't show.", "The remaining notes are on the crystal's structure and ground state.", "The crystal's relaxation began in space group Imma with 16 atoms in the primitive cell, and didn't keep that symmetry.", "Without a U, the gap in r²SCAN of a compound with moments on an open d shell can be several times too narrow."]}, "run_times": {"this_property": ["Our DFT code, r²SCAN single point, 131 runs (spin-polarised): from 54 s (32 atoms, 120 k-points) to 6.0 min (64 atoms, 60 k-points) on 16 vCPUs, summing to 7.0 h.", "Our DFT code, PBEsol+U single point, 2 runs (32 atoms, 24 k-points, spin-polarised): 28 to 30 s each on 4 vCPUs (AMD EPYC).", "Our DFT code, PBEsol+U single point (32 atoms, 96 k-points, spin-polarised): 28 s on 16 vCPUs (AMD EPYC).", "Our DFT code, PBEsol+U search for the lowest filling of the orbitals (32 atoms, 9 k-points, spin-polarised, light settings): 34 s on 4 vCPUs (AMD EPYC).", "Our DFT code, PBEsol+U relaxation (32 atoms, 24 k-points, spin-polarised, 10 steps): 31 s on 16 vCPUs (AMD EPYC).", "Our DFT code, PBEsol+U single point with band energies, 2 runs (32 atoms, 96 k-points, spin-polarised): 34 s (bands at 35 k-points) and 51 s (bands at 65 k-points) on 16 vCPUs (AMD EPYC).", "Our DFT code, PBEsol+U DFPT permittivity and Born charges with their ground state (32 atoms, 32 k-points, further k-points of its own for the field's response, spin-polarised): 2.4 min on 16 vCPUs (AMD EPYC).", "phonopy, phonon spectrum and thermal properties from given force constants (16 atoms): 13 s on 4 vCPUs (Intel Xeon).", "phonopy, phonon density of states from given force constants (16 atoms): 6 s on 4 vCPUs (Intel Xeon).", "Together these used 114 vCPU-hours."]}}